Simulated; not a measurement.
{"formula": "ZrTaZn6", "space_group": "P4/mmm", "property": "electric field gradients and quadrupole couplings", "method": {"name": "r²SCAN", "program": "dft", "known_error": "In our tests on 74 crystals, 83 quadrupole couplings of various elements lay typically 10% from the measured ones, and within 25% four times in five, though small ones can be far off."}, "notes": ["The gradients are for atoms at rest. Vzz is the tensor's principal value of largest size. A coupling is the size of eQVzz/h, for the isotope's tabulated quadrupole moment Q (Stone, IAEA, INDC(NDS)-0833, 2021). A site's number counts its element's sites in the structure's order.", "Spin–orbit coupling is left out, which can move the gradients at and beside Ta. In our tests it moved some heavy elements' by next to nothing, and Bi's in Bi₂Se₃ by over half."], "caution": "Some of these results are doubtful; see the notes after them.", "values": {"sites": {"Zr": {"Vzz_1e21_V_per_m2": 2.19, "asymmetry": 0.0, "isotope": "91Zr", "quadrupole_coupling_size_MHz": 9.3, "highest_NQR_line_MHz": 2.79}, "Ta": {"Vzz_1e21_V_per_m2": -8.58, "asymmetry": 0.0, "isotope": "181Ta", "quadrupole_coupling_size_MHz": 658, "highest_NQR_line_MHz": 141}, "Zn1": {"Vzz_1e21_V_per_m2": 4.5, "asymmetry": 0.0, "Vzz_axis": "along c", "isotope": "67Zn", "quadrupole_coupling_size_MHz": 13.3, "highest_NQR_line_MHz": 3.99}, "Zn2": {"Vzz_1e21_V_per_m2": 6.69, "asymmetry": 0.0, "Vzz_axis": "along c", "isotope": "67Zn", "quadrupole_coupling_size_MHz": 19.7, "highest_NQR_line_MHz": 5.92}, "Zn3": {"Vzz_1e21_V_per_m2": 6.09, "asymmetry": 0.1, "Vzz_axis": "at right angles to c", "isotope": "67Zn", "quadrupole_coupling_size_MHz": 18.0, "highest_NQR_line_MHz": 5.38}}}, "structure": {"cell": {"a": 3.964, "c": 7.898}, "sites": [["Zr", "1a", 0, 0, 0], ["Ta", "1b", 0, 0, 0.5], ["Zn", "1c", 0.5, 0.5, 0], ["Zn", "1d", 0.5, 0.5, 0.5], ["Zn", "4i", 0, 0.5, 0.2585]], "relaxed_in": "r²SCAN", "starting_structure": "a calculated one, made by putting other elements into a structure from the Materials Project or the Crystallography Open Database and relaxing it with the learned potential PET-OMat"}, "ground_state": {"method": "r²SCAN", "program": "dft", "energy_above_hull_meV_per_atom": 49, "magnetic_order": "none"}, "notes_on_the_results": {"notes": ["At Zr and Ta, a coarser mesh of k-points may change the gradient by up to a quarter, or by 0.04 × 10²¹ V/m² where it is small."]}, "run_times": {"this_property": ["r²SCAN single point with electric field gradients (8 atoms, 3,150 k-points): 17 s on 16 vCPUs (AMD EPYC).", "r²SCAN single point with electric field gradients (8 atoms, 1,536 k-points): 29 s on 4 vCPUs (AMD EPYC).", "Together these used 6.5 vCPU-minutes."]}}